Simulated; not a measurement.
{"formula": "BiZn2O2(PO4)", "space_group": "Pnma", "property": "infrared spectrum", "method": {"name": "r²SCAN, from the harmonic vibrations at Γ and the Born charges", "program": "dft", "known_error": "In our tests of r²SCAN on 200 measured infrared and Raman lines of 41 crystals, half of the frequencies were within 1.6% and nine in ten within 7%, soft ones worst, but no intensity was compared with a measurement."}, "notes": ["By symmetry, the optical modes are 18Ag + 12B1g + 18B2g + 12B3g, seen in Raman spectra alone; 17B1u + 11B2u + 17B3u, seen in infrared spectra alone; and 12Au, seen in neither.", "Only a few kinds of bond are examined in naming a mode's motion, so it may also stretch others.", "The lines are at their harmonic, transverse frequencies. Stability away from Γ wasn't calculated. Intensities are areas, averaged over directions and for a mole of the formula as it's written. A relative one has the largest as 100, and is null where symmetry forbids the line. Brackets give the direction of the field that is absorbed. Only the main shares of the kinetic energy are given.", "The values leave out spin–orbit coupling.", "The remaining notes are on the crystal's structure and ground state.", "With spin–orbit coupling a gap in r²SCAN is usually too narrow, so it needn't be nearer the real one than the gap without."], "caution": "The crystal's structure or ground state is in some doubt; see the notes after the results.", "structure": {"cell": {"a": 11.909, "b": 5.282, "c": 7.805}, "sites": [["Bi", "4c", 0.0994, 0.25, 0.0137], ["Zn", "4c", 0.3983, 0.25, 0.1938], ["Zn", "4c", 0.4083, 0.25, 0.7996], ["P", "4c", 0.1984, 0.25, 0.4744], ["O", "4c", 0.2449, 0.25, 0.2907], ["O", "4c", 0.293, 0.25, 0.6062], ["O", "8d", 0.0057, 0.5027, 0.8277], ["O", "8d", 0.1259, 0.0067, 0.494]], "relaxed_in": "r²SCAN", "starting_structure": "a calculated one from the Materials Project"}, "values": {"infrared_active_lines": 45, "strongest_line_cm-1": 936, "its_intensity_km_per_mol": 1182, "total_intensity_km_per_mol": 6894, "highest_polar_longitudinal_frequency_cm-1": 1128, "lines": [{"frequency_cm-1": 39, "symmetry": "Au", "relative_intensity": null, "raman_active": false, "kinetic_energy": "Bi 80%"}, {"frequency_cm-1": 57, "symmetry": "B3g", "relative_intensity": null, "raman_active": true, "kinetic_energy": "O 49%, Zn 25%, P 16%", "motion": "shifts PO₄ groups"}, {"frequency_cm-1": 66, "symmetry": "B3u (∥ a)", "relative_intensity": 0, "raman_active": false, "kinetic_energy": "Bi 70%, Zn 20%"}, {"frequency_cm-1": 71, "symmetry": "B2u (∥ b)", "relative_intensity": 8, "raman_active": false, "kinetic_energy": "Bi 45%, O 33%"}, {"frequency_cm-1": 71, "symmetry": "Au", "relative_intensity": null, "raman_active": false, "kinetic_energy": "O 70%, Zn 21%", "motion": "turns PO₄ groups"}, {"frequency_cm-1": 73, "symmetry": "B2g", "relative_intensity": null, "raman_active": true, "kinetic_energy": "Bi 66%, Zn 26%"}, {"frequency_cm-1": 77, "symmetry": "Ag", "relative_intensity": null, "raman_active": true, "kinetic_energy": "Bi 71%, Zn 24%"}, {"frequency_cm-1": 78, "symmetry": "B1g", "relative_intensity": null, "raman_active": true, "kinetic_energy": "O 47%, Zn 30%, Bi 15%"}, {"frequency_cm-1": 79, "symmetry": "B1u (∥ c)", "relative_intensity": 0, "raman_active": false, "kinetic_energy": "Bi 90%"}, {"frequency_cm-1": 82, "symmetry": "B2u (∥ b)", "relative_intensity": 2, "raman_active": false, "kinetic_energy": "O 98%", "motion": "turns PO₄ groups"}, {"frequency_cm-1": 90, "symmetry": "B3g", "relative_intensity": null, "raman_active": true, "kinetic_energy": "Zn 81%, O 18%"}, {"frequency_cm-1": 91, "symmetry": "Ag", "relative_intensity": null, "raman_active": true, "kinetic_energy": "O 46%, Zn 29%, P 16%"}, {"frequency_cm-1": 93, "symmetry": "B1g", "relative_intensity": null, "raman_active": true, "kinetic_energy": "Zn 81%, O 17%"}, {"frequency_cm-1": 105, "symmetry": "B1u (∥ c)", "relative_intensity": 6, "raman_active": false, "kinetic_energy": "O 57%, Bi 18%"}, {"frequency_cm-1": 107, "symmetry": "B3u (∥ a)", "relative_intensity": 3, "raman_active": false, "kinetic_energy": "Bi 43%, O 25%, Zn 23%"}, {"frequency_cm-1": 111, "symmetry": "B2g", "relative_intensity": null, "raman_active": true, "kinetic_energy": "O 47%, Bi 29%, Zn 22%"}, {"frequency_cm-1": 117, "symmetry": "B3g", "relative_intensity": null, "raman_active": true, "kinetic_energy": "O 66%, Bi 21%"}, {"frequency_cm-1": 120, "symmetry": "Ag", "relative_intensity": null, "raman_active": true, "kinetic_energy": "O 42%, Zn 41%, Bi 16%"}, {"frequency_cm-1": 122, "symmetry": "B2g", "relative_intensity": null, "raman_active": true, "kinetic_energy": "Zn 55%, Bi 27%"}, {"frequency_cm-1": 130, "symmetry": "B1u (∥ c)", "relative_intensity": 2, "raman_active": false, "kinetic_energy": "Zn 67%, O 23%"}, {"frequency_cm-1": 130, "symmetry": "Ag", "relative_intensity": null, "raman_active": true, "kinetic_energy": "Bi 70%, Zn 27%"}, {"frequency_cm-1": 132, "symmetry": "B3u (∥ a)", "relative_intensity": 2, "raman_active": false, "kinetic_energy": "O 63%, Zn 24%"}, {"frequency_cm-1": 135, "symmetry": "B1u (∥ c)", "relative_intensity": 2, "raman_active": false, "kinetic_energy": "Zn 70%, O 21%"}, {"frequency_cm-1": 136, "symmetry": "B1g", "relative_intensity": null, "raman_active": true, "kinetic_energy": "Bi 62%, O 35%"}, {"frequency_cm-1": 138, "symmetry": "B2g", "relative_intensity": null, "raman_active": true, "kinetic_energy": "Zn 66%, O 18%"}, {"frequency_cm-1": 142, "symmetry": "Au", "relative_intensity": null, "raman_active": false, "kinetic_energy": "Zn 47%, O 41%"}, {"frequency_cm-1": 143, "symmetry": "B3g", "relative_intensity": null, "raman_active": true, "kinetic_energy": "Bi 54%, O 45%"}, {"frequency_cm-1": 145, "symmetry": "Ag", "relative_intensity": null, "raman_active": true, "kinetic_energy": "Zn 75%"}, {"frequency_cm-1": 145, "symmetry": "B3u (∥ a)", "relative_intensity": 0, "raman_active": false, "kinetic_energy": "Zn 87%"}, {"frequency_cm-1": 156, "symmetry": "B2g", "relative_intensity": null, "raman_active": true, "kinetic_energy": "Zn 40%, O 36%, Bi 16%"}, {"frequency_cm-1": 158, "symmetry": "B2g", "relative_intensity": null, "raman_active": true, "kinetic_energy": "Bi 47%, Zn 40%"}, {"frequency_cm-1": 159, "symmetry": "Au", "relative_intensity": null, "raman_active": false, "kinetic_energy": "O 84%"}, {"frequency_cm-1": 161, "symmetry": "B1g", "relative_intensity": null, "raman_active": true, "kinetic_energy": "O 96%", "motion": "turns PO₄ groups"}, {"frequency_cm-1": 162, "symmetry": "Ag", "relative_intensity": null, "raman_active": true, "kinetic_energy": "Zn 65%, O 22%"}, {"frequency_cm-1": 164, "symmetry": "B2u (∥ b)", "relative_intensity": 12, "raman_active": false, "kinetic_energy": "Zn 57%, O 34%"}, {"frequency_cm-1": 171, "symmetry": "B2u (∥ b)", "relative_intensity": 0, "raman_active": false, "kinetic_energy": "Zn 63%, O 35%"}, {"frequency_cm-1": 171, "symmetry": "Au", "relative_intensity": null, "raman_active": false, "kinetic_energy": "O 79%"}, {"frequency_cm-1": 178, "symmetry": "Au", "relative_intensity": null, "raman_active": false, "kinetic_energy": "Zn 87%"}, {"frequency_cm-1": 179, "symmetry": "B1g", "relative_intensity": null, "raman_active": true, "kinetic_energy": "O 75%, P 17%", "motion": "shifts PO₄ groups"}, {"frequency_cm-1": 188, "symmetry": "B1u (∥ c)", "relative_intensity": 2, "raman_active": false, "kinetic_energy": "Zn 49%, O 28%"}, {"frequency_cm-1": 191, "symmetry": "B2u (∥ b)", "relative_intensity": 9, "raman_active": false, "kinetic_energy": "O 74%, Zn 25%"}, {"frequency_cm-1": 207, "symmetry": "B3u (∥ a)", "relative_intensity": 0, "raman_active": false, "kinetic_energy": "Zn 59%, Bi 25%"}, {"frequency_cm-1": 216, "symmetry": "B1u (∥ c)", "relative_intensity": 0, "raman_active": false, "kinetic_energy": "Zn 79%"}, {"frequency_cm-1": 218, "symmetry": "B3u (∥ a)", "relative_intensity": 24, "raman_active": false, "kinetic_energy": "O 46%, Zn 35%, P 19%", "motion": "shifts PO₄ groups"}, {"frequency_cm-1": 221, "symmetry": "B3g", "relative_intensity": null, "raman_active": true, "kinetic_energy": "O 89%", "motion": "turns PO₄ groups"}, {"frequency_cm-1": 225, "symmetry": "B1g", "relative_intensity": null, "raman_active": true, "kinetic_energy": "Zn 66%, O 21%"}, {"frequency_cm-1": 226, "symmetry": "B3g", "relative_intensity": null, "raman_active": true, "kinetic_energy": "Zn 57%, O 29%"}, {"frequency_cm-1": 228, "symmetry": "B3u (∥ a)", "relative_intensity": 0, "raman_active": false, "kinetic_energy": "Zn 91%"}, {"frequency_cm-1": 237, "symmetry": "Ag", "relative_intensity": null, "raman_active": true, "kinetic_energy": "O 38%, Zn 35%, P 17%"}, {"frequency_cm-1": 243, "symmetry": "B1u (∥ c)", "relative_intensity": 10, "raman_active": false, "kinetic_energy": "Zn 59%, O 29%"}, {"frequency_cm-1": 244, "symmetry": "B2g", "relative_intensity": null, "raman_active": true, "kinetic_energy": "Zn 74%, O 16%"}, {"frequency_cm-1": 254, "symmetry": "Ag", "relative_intensity": null, "raman_active": true, "kinetic_energy": "Zn 68%, O 20%"}, {"frequency_cm-1": 276, "symmetry": "B2g", "relative_intensity": null, "raman_active": true, "kinetic_energy": "Zn 39%, O 36%, P 20%"}, {"frequency_cm-1": 281, "symmetry": "Au", "relative_intensity": null, "raman_active": false, "kinetic_energy": "O 96%"}, {"frequency_cm-1": 289, "symmetry": "B1u (∥ c)", "relative_intensity": 28, "raman_active": false, "kinetic_energy": "O 66%, Zn 23%", "motion": "stretches Zn–O"}, {"frequency_cm-1": 295, "symmetry": "Ag", "relative_intensity": null, "raman_active": true, "kinetic_energy": "O 66%, Zn 20%", "motion": "stretches Zn–O"}, {"frequency_cm-1": 304, "symmetry": "B2u (∥ b)", "relative_intensity": 39, "raman_active": false, "kinetic_energy": "O 95%"}, {"frequency_cm-1": 304, "symmetry": "B3u (∥ a)", "relative_intensity": 0, "raman_active": false, "kinetic_energy": "O 67%, Zn 21%", "motion": "stretches Zn–O"}, {"frequency_cm-1": 310, "symmetry": "B2g", "relative_intensity": null, "raman_active": true, "kinetic_energy": "O 59%, Zn 25%, P 16%", "motion": "stretches Zn–O"}, {"frequency_cm-1": 312, "symmetry": "B3g", "relative_intensity": null, "raman_active": true, "kinetic_energy": "O 84%, Zn 16%", "motion": "stretches Zn–O"}, {"frequency_cm-1": 316, "symmetry": "B1g", "relative_intensity": null, "raman_active": true, "kinetic_energy": "O 86%", "motion": "stretches Zn–O"}, {"frequency_cm-1": 335, "symmetry": "B2u (∥ b)", "relative_intensity": 57, "raman_active": false, "kinetic_energy": "O 95%"}, {"frequency_cm-1": 342, "symmetry": "Au", "relative_intensity": null, "raman_active": false, "kinetic_energy": "O 95%"}, {"frequency_cm-1": 364, "symmetry": "B2u (∥ b)", "relative_intensity": 8, "raman_active": false, "kinetic_energy": "O 93%", "motion": "stretches Zn–O"}, {"frequency_cm-1": 369, "symmetry": "Au", "relative_intensity": null, "raman_active": false, "kinetic_energy": "O 91%", "motion": "stretches Zn–O"}, {"frequency_cm-1": 379, "symmetry": "B2g", "relative_intensity": null, "raman_active": true, "kinetic_energy": "O 94%"}, {"frequency_cm-1": 380, "symmetry": "B3g", "relative_intensity": null, "raman_active": true, "kinetic_energy": "O 100%"}, {"frequency_cm-1": 381, "symmetry": "Ag", "relative_intensity": null, "raman_active": true, "kinetic_energy": "O 93%"}, {"frequency_cm-1": 389, "symmetry": "B1g", "relative_intensity": null, "raman_active": true, "kinetic_energy": "O 99%"}, {"frequency_cm-1": 397, "symmetry": "B3u (∥ a)", "relative_intensity": 7, "raman_active": false, "kinetic_energy": "O 95%", "motion": "bends PO₄ groups"}, {"frequency_cm-1": 402, "symmetry": "B1u (∥ c)", "relative_intensity": 0, "raman_active": false, "kinetic_energy": "O 96%", "motion": "bends PO₄ groups"}, {"frequency_cm-1": 408, "symmetry": "Ag", "relative_intensity": null, "raman_active": true, "kinetic_energy": "O 94%", "motion": "bends PO₄ groups"}, {"frequency_cm-1": 425, "symmetry": "B2g", "relative_intensity": null, "raman_active": true, "kinetic_energy": "O 93%"}, {"frequency_cm-1": 432, "symmetry": "B1u (∥ c)", "relative_intensity": 37, "raman_active": false, "kinetic_energy": "O 90%"}, {"frequency_cm-1": 440, "symmetry": "B3u (∥ a)", "relative_intensity": 7, "raman_active": false, "kinetic_energy": "O 86%"}, {"frequency_cm-1": 448, "symmetry": "B1g", "relative_intensity": null, "raman_active": true, "kinetic_energy": "O 98%", "motion": "stretches Zn–O"}, {"frequency_cm-1": 452, "symmetry": "B3g", "relative_intensity": null, "raman_active": true, "kinetic_energy": "O 99%"}, {"frequency_cm-1": 458, "symmetry": "Au", "relative_intensity": null, "raman_active": false, "kinetic_energy": "O 99%", "motion": "bends PO₄ groups"}, {"frequency_cm-1": 463, "symmetry": "B1g", "relative_intensity": null, "raman_active": true, "kinetic_energy": "O 99%", "motion": "stretches Zn–O"}, {"frequency_cm-1": 469, "symmetry": "B2u (∥ b)", "relative_intensity": 0, "raman_active": false, "kinetic_energy": "O 99%", "motion": "bends PO₄ groups"}, {"frequency_cm-1": 472, "symmetry": "B3g", "relative_intensity": null, "raman_active": true, "kinetic_energy": "O 98%", "motion": "bends PO₄ groups"}, {"frequency_cm-1": 496, "symmetry": "B3u (∥ a)", "relative_intensity": 42, "raman_active": false, "kinetic_energy": "O 81%, P 15%"}, {"frequency_cm-1": 518, "symmetry": "Ag", "relative_intensity": null, "raman_active": true, "kinetic_energy": "O 87%"}, {"frequency_cm-1": 524, "symmetry": "B2u (∥ b)", "relative_intensity": 5, "raman_active": false, "kinetic_energy": "O 67%, P 31%", "motion": "bends PO₄ groups"}, {"frequency_cm-1": 526, "symmetry": "B3g", "relative_intensity": null, "raman_active": true, "kinetic_energy": "O 67%, P 31%", "motion": "bends PO₄ groups"}, {"frequency_cm-1": 531, "symmetry": "Au", "relative_intensity": null, "raman_active": false, "kinetic_energy": "O 70%, P 29%", "motion": "bends PO₄ groups"}, {"frequency_cm-1": 533, "symmetry": "B1g", "relative_intensity": null, "raman_active": true, "kinetic_energy": "O 70%, P 28%", "motion": "bends PO₄ groups"}, {"frequency_cm-1": 539, "symmetry": "B1u (∥ c)", "relative_intensity": 0, "raman_active": false, "kinetic_energy": "O 72%, P 23%", "motion": "bends PO₄ groups"}, {"frequency_cm-1": 540, "symmetry": "B2g", "relative_intensity": null, "raman_active": true, "kinetic_energy": "O 95%", "motion": "stretches Zn–O"}, {"frequency_cm-1": 555, "symmetry": "Ag", "relative_intensity": null, "raman_active": true, "kinetic_energy": "O 82%", "motion": "bends PO₄ groups"}, {"frequency_cm-1": 556, "symmetry": "B2g", "relative_intensity": null, "raman_active": true, "kinetic_energy": "O 79%, P 21%", "motion": "bends PO₄ groups"}, {"frequency_cm-1": 557, "symmetry": "B3u (∥ a)", "relative_intensity": 0, "raman_active": false, "kinetic_energy": "O 81%, P 17%", "motion": "bends PO₄ groups"}, {"frequency_cm-1": 557, "symmetry": "B1u (∥ c)", "relative_intensity": 1, "raman_active": false, "kinetic_energy": "O 87%", "motion": "stretches Zn–O"}, {"frequency_cm-1": 585, "symmetry": "Ag", "relative_intensity": null, "raman_active": true, "kinetic_energy": "O 96%", "motion": "stretches Zn–O"}, {"frequency_cm-1": 587, "symmetry": "B2g", "relative_intensity": null, "raman_active": true, "kinetic_energy": "O 98%", "motion": "stretches Zn–O"}, {"frequency_cm-1": 610, "symmetry": "Ag", "relative_intensity": null, "raman_active": true, "kinetic_energy": "O 75%, P 24%", "motion": "bends PO₄ groups"}, {"frequency_cm-1": 612, "symmetry": "B3u (∥ a)", "relative_intensity": 0, "raman_active": false, "kinetic_energy": "O 93%", "motion": "stretches Zn–O"}, {"frequency_cm-1": 614, "symmetry": "B1u (∥ c)", "relative_intensity": 1, "raman_active": false, "kinetic_energy": "O 96%", "motion": "stretches Zn–O"}, {"frequency_cm-1": 617, "symmetry": "B1u (∥ c)", "relative_intensity": 12, "raman_active": false, "kinetic_energy": "O 78%, P 21%", "motion": "bends PO₄ groups"}, {"frequency_cm-1": 618, "symmetry": "B2g", "relative_intensity": null, "raman_active": true, "kinetic_energy": "O 79%, P 18%", "motion": "bends PO₄ groups"}, {"frequency_cm-1": 623, "symmetry": "B3u (∥ a)", "relative_intensity": 0, "raman_active": false, "kinetic_energy": "O 86%", "motion": "bends PO₄ groups"}, {"frequency_cm-1": 936, "symmetry": "Au", "relative_intensity": null, "raman_active": false, "kinetic_energy": "O 55%, P 45%", "motion": "stretches P–O antisymmetrically"}, {"frequency_cm-1": 936, "symmetry": "B2u (∥ b)", "relative_intensity": 100, "raman_active": false, "kinetic_energy": "O 55%, P 45%", "motion": "stretches P–O antisymmetrically"}, {"frequency_cm-1": 953, "symmetry": "B1g", "relative_intensity": null, "raman_active": true, "kinetic_energy": "O 56%, P 44%", "motion": "stretches P–O antisymmetrically"}, {"frequency_cm-1": 953, "symmetry": "B3g", "relative_intensity": null, "raman_active": true, "kinetic_energy": "O 55%, P 45%", "motion": "stretches P–O antisymmetrically"}, {"frequency_cm-1": 956, "symmetry": "B3u (∥ a)", "relative_intensity": 8, "raman_active": false, "kinetic_energy": "O 95%", "motion": "stretches P–O"}, {"frequency_cm-1": 960, "symmetry": "B1u (∥ c)", "relative_intensity": 2, "raman_active": false, "kinetic_energy": "O 91%", "motion": "stretches P–O"}, {"frequency_cm-1": 962, "symmetry": "B2g", "relative_intensity": null, "raman_active": true, "kinetic_energy": "O 97%", "motion": "stretches P–O symmetrically"}, {"frequency_cm-1": 964, "symmetry": "Ag", "relative_intensity": null, "raman_active": true, "kinetic_energy": "O 94%", "motion": "stretches P–O"}, {"frequency_cm-1": 1015, "symmetry": "B1u (∥ c)", "relative_intensity": 26, "raman_active": false, "kinetic_energy": "O 67%, P 33%", "motion": "stretches P–O antisymmetrically"}, {"frequency_cm-1": 1021, "symmetry": "Ag", "relative_intensity": null, "raman_active": true, "kinetic_energy": "O 64%, P 36%", "motion": "stretches P–O antisymmetrically"}, {"frequency_cm-1": 1046, "symmetry": "B3u (∥ a)", "relative_intensity": 42, "raman_active": false, "kinetic_energy": "O 66%, P 34%", "motion": "stretches P–O antisymmetrically"}, {"frequency_cm-1": 1069, "symmetry": "B2g", "relative_intensity": null, "raman_active": true, "kinetic_energy": "O 60%, P 39%", "motion": "stretches P–O antisymmetrically"}, {"frequency_cm-1": 1071, "symmetry": "B1u (∥ c)", "relative_intensity": 50, "raman_active": false, "kinetic_energy": "O 62%, P 38%", "motion": "stretches P–O antisymmetrically"}, {"frequency_cm-1": 1073, "symmetry": "Ag", "relative_intensity": null, "raman_active": true, "kinetic_energy": "O 62%, P 38%", "motion": "stretches P–O antisymmetrically"}, {"frequency_cm-1": 1097, "symmetry": "B3u (∥ a)", "relative_intensity": 27, "raman_active": false, "kinetic_energy": "O 60%, P 40%", "motion": "stretches P–O antisymmetrically"}, {"frequency_cm-1": 1127, "symmetry": "B2g", "relative_intensity": null, "raman_active": true, "kinetic_energy": "O 61%, P 39%", "motion": "stretches P–O antisymmetrically"}]}, "ground_state": {"method": "r²SCAN", "program": "dft", "energy_above_hull_meV_per_atom": 11, "magnetic_order": "none"}, "notes_on_the_results": {"notes": ["The Born charges, as means over directions and each element's atoms, are 3.66 for Bi, 2.38 for Zn, 3.64 for P and −2.01 for O. A line's dipole needn't follow from the mean Born charges, since their principal values run from 2.62 to 4.67 for Bi, from 1.84 to 2.95 for Zn and from −2.98 to −1.19 for O.", "The remaining notes are on the crystal's structure and ground state.", "The ground state's band edges weren't searched for again with spin–orbit coupling, so its gap with that may be too wide.", "Without spin–orbit coupling, a wide gap in r²SCAN of an oxide of Bi is typically within about 10% of the measured edge of absorption."]}, "run_times": {"this_property": ["r²SCAN DFPT Γ-point phonons, permittivity and Born charges with their ground state (40 atoms, 24 k-points, further k-points of its own for the field's response): 4.1 min on 16 vCPUs (AMD EPYC)."]}}